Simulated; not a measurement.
{"formula": "Gd2CuO4", "space_group": "I4/mmm", "property": "relaxed structure and ground state", "method": {"name": "LDA", "program": "dft", "in_general": "The crystal is relaxed with density functional theory in a plane-wave PAW code, using LDA, the local density approximation, with spin. DFT starts from a learned potential's guess (PET-MAD or PET-OMat) where that lies near the starting structure, and from the starting structure too where the guess goes far. A few collinear magnetic orders are tried wherever a moment survives, and the relaxation keeps the starting symmetry unless such an order lowers it. All this is at 0 K, for perfectly ordered crystals, without zero-point energy, spin–orbit coupling, a Hubbard U or long-range dispersion forces.", "caveats": ["The ground state's runs didn't search the filling of the open d or f shell, so a state of lower energy, perhaps with a gap, may have been missed.", "Its PAW files were made for PBE, and in tests two programs' LDA formation energies typically differed by 0.01 eV per atom, and by 0.02 in oxides."]}, "structure": {"cell": {"a": 3.811, "c": 11.655}, "sites": [["Gd", "4e", 0, 0, 0.3506], ["Cu", "2a", 0, 0, 0], ["O", "4c", 0, 0.5, 0], ["O", "4d", 0, 0.5, 0.25]], "relaxed_in": "LDA", "starting_structure": "a calculated one from the Materials Project", "before_relaxation": {"space_group": "I4/mmm", "cell": {"a": 3.881, "c": 11.863}, "sites": [["Gd", "4e", 0, 0, 0.3501], ["Cu", "2a", 0, 0, 0], ["O", "4c", 0, 0.5, 0], ["O", "4d", 0, 0.5, 0.25]]}}, "values": {"volume_Å3_per_atom": 12.09, "density_g_per_cm3": 8.67, "formation_energy_eV_per_atom": -2.965, "band_gap_eV": 0.0, "magnetic_order": "antiferromagnetic", "net_spin_moment_μB_per_formula_unit": 0.0, "largest_atomic_spin_moment_μB": 6.74}, "notes_on_the_results": {"notes": ["Relaxed Gd₂CuO₄: space group I4/mmm, 7 atoms in the primitive cell, 12.09 Å³ per atom, 8.67 g/cm³", "Neighbours: Gd has 8 O (4 at 2.24 and 4 at 2.58 Å) [GdO₈ cube]. Cu has 4 O at 1.91 Å [CuO₄ square]. O1 has 2 Cu at 1.91 Å (180° apart) and 4 Gd at 2.58 Å. O2 has 4 Gd at 2.24 Å. The shortest Gd–Cu distance is 3.21 Å, Gd–Gd 3.48 Å and Cu–Cu 3.81 Å.", "Formation energy: −2.965 eV per atom, from hcp Gd (space group P6_3/mmc, antiferromagnetic in LDA, unlike the real metal), fcc Cu (space group Fm-3m) and O₂ molecules.", "Magnetism: antiferromagnetic, with no net moment. Spins are opposed in all of the Gd–Gd pairs at 3.48 Å and in all at 3.57 Å. The spins form alternating (001) layers, 2.3 to 3.5 Å apart. The pairs that O bridges at over 140° are Gd–O–Gd at 5.16 Å (180°), all opposed. The moments within atomic spheres, whose radii are about 0.4 of each atom's shortest bond and so grow with it, are Gd ±6.74 μB.", "This is the lowest state found from 11 collinear starts. On the structure relaxed from parallel spins, rougher runs with fewer k-points give the states these energies in meV per Gd, by the share of Gd–Gd pairs that are opposed: this order (all at 3.48 Å, all at 3.57 Å and all at 5.16 Å), −9.3; none at 3.48 Å, all at 3.57 Å and none at 5.16 Å, −8.4; none at 3.48 Å, half at 3.57 Å and all at 5.16 Å, −7.6; all at 3.48 Å, half at 3.57 Å and half at 5.16 Å, −7.3; parallel, 0. With the full k-points, and relaxed only where that promised a gain, this state lies 10.4 meV per Gd below parallel spins. This order promised next to none, so its structure is the one to which the parallel start relaxed. The list leaves out further states, from −6.3 up.", "Band gap (LDA): none, so it is a metal. The density of states at the Fermi level, averaged over about 0.1 eV, is 0.10 per eV per atom."]}, "run_times": {"this_calculation": ["LDA single point, 16 runs (spin-polarised): from 7 s (7 atoms, 243 k-points, light settings) to 34 s (14 atoms, 144 k-points, light settings) on 4 vCPUs, summing to 4.9 min.", "LDA relaxation (7 atoms, 512 k-points, spin-polarised, 5 steps): 88 s on 4 vCPUs (Intel Xeon).", "LDA single point with band energies (7 atoms, 972 k-points, bands at 210 k-points, spin-polarised): 46 s on 4 vCPUs (AMD EPYC).", "Together these used 29 vCPU-minutes."]}}